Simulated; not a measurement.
{"formula": "K2Ca(CO3)2", "space_group": "R-3m", "property": "relaxed structure and ground state", "method": {"name": "r²SCAN", "program": "VASP 6.6.1", "in_general": "The crystal is relaxed with density functional theory in VASP, a plane-wave PAW code, using r²SCAN, a meta-GGA functional, with spin. DFT starts from a learned potential's guess (PET-MAD or PET-OMat) where that lies near the starting structure, and from the starting structure too where the guess goes far. A few collinear magnetic orders are tried wherever a moment survives, and the relaxation keeps the starting symmetry unless such an order lowers it. All this is at 0 K, for perfectly ordered crystals, without zero-point energy, spin–orbit coupling, a Hubbard U or long-range dispersion forces. VASP gives the energies, forces and stresses, and our own optimiser moves the atoms and the cell, with the stress corrected for the finite cutoff."}, "values": {"volume_Å3_per_atom": 13.66, "density_g_per_cm3": 2.63, "formation_energy_eV_per_atom": -2.176, "cohesive_energy_eV_per_atom": 5.44, "band_gap_eV": 5.13, "least_direct_gap_eV": 5.13, "magnetic_order": "none"}, "structure": {"cell": {"a": 5.38, "c": 17.982}, "sites": [["K", "6c", 0, 0, 0.2089], ["Ca", "3a", 0, 0, 0], ["C", "6c", 0, 0, 0.4124], ["O", "18h", 0.1383, 0.8617, 0.5871]], "relaxed_in": "r²SCAN", "starting_structure": "a measured one from the Crystallography Open Database", "before_relaxation": {"space_group": "R-3m", "cell": {"a": 5.382, "c": 18.156}, "sites": [["K", "6c", 0, 0, 0.2093], ["Ca", "3a", 0, 0, 0], ["C", "6c", 0, 0, 0.4117], ["O", "18h", 0.1378, 0.8622, 0.5875]]}}, "measured": ["Measured at an unlisted temperature: a = 5.382 Å and c = 18.156 Å (Effenberger and Langhof, Acta Crystallographica C, 1984; COD 9016684). The relaxed volume is 1.0% smaller. In the measured cell, the relaxed fractional coordinates put every atom within 0.02 Å of its measured place."], "notes_on_the_results": {"notes": ["Relaxed K₂Ca(CO₃)₂: space group R-3m, 11 atoms in the primitive cell, 13.66 Å³ per atom, 2.63 g/cm³", "Neighbours: K has 9 O (6 at 2.82 and 3 at 2.95 Å), 4 C (3 at 3.21 and 1 at 3.66 Å) and 3 K at 3.46 Å [3 more C at 3.89 Å]. Ca has 6 O at 2.31 Å [CaO₆ octahedron, angles 86 to 94°]. C has 3 O at 1.29 Å and 4 K (3 at 3.21 and 1 at 3.66 Å). O has 1 C at 1.29 Å, 1 Ca at 2.31 Å and 3 K (2 at 2.82 and 1 at 2.95 Å). The shortest K–Ca distance is 3.76 Å.", "Formation energy: −2.176 eV per atom, from bcc K (space group Im-3m), fcc Ca (space group Fm-3m), graphite (space group P6_3/mmc) and O₂ molecules.", "Magnetism: no moments survive from a start with parallel spins.", "Band gap (r²SCAN): 5.13 eV, direct, at Γ."]}, "run_times": {"this_calculation": ["VASP, r²SCAN single point, 2 runs (11 atoms): 42 s (36 k-points, spin-polarised, light settings) and 92 s (196 k-points) on 16 vCPUs (AMD EPYC).", "The learned potential PET-OMat, finite-difference Hessian to precondition DFT's relaxation (11 atoms): 12 s on 4 vCPUs (Intel Xeon).", "VASP, r²SCAN relaxation (11 atoms, 36 k-points, 3 steps): 1.7 min on 16 vCPUs (AMD EPYC).", "VASP, r²SCAN single point with band energies (11 atoms, 108 k-points, bands at 73 k-points): 65 s on 16 vCPUs (AMD EPYC).", "Together these used 81 vCPU-minutes."]}}